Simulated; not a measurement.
{"formula": "CeCm5N6", "space_group": "C2/m", "property": "band gap", "method": {"name": "HSE06, without phonons or spin–orbit coupling", "program": "dft", "known_error": "In our tests HSE06 left no gap in two magnets that are measured to have one of about 1 eV or more."}, "notes": ["The calculation keeps the crystal's symmetry, so it could miss a gap that needs orbitals or charges to order, or atoms to pair.", "The remaining notes are on the crystal's structure and ground state.", "Nearly all the compounds of Cm from which the hull is built are copies of like elements' compounds, so a missing competing phase is likelier than usual.", "r²SCAN leaves the 4f electron of trivalent Ce at the Fermi level, which can make an insulator a metal. A partly filled 4f shell has several states in r²SCAN, and a calculation can end in one that is up to 0.1 eV per atom above the lowest.", "r²SCAN can choose the wrong magnetic order in a metal."], "values": {"band_gap_eV": 0.0}, "structure": {"cell": {"a": 6.161, "b": 10.67, "c": 6.171, "beta": 109.43}, "sites": [["Ce", "2a", 0, 0, 0], ["Cm", "2d", 0, 0.5, 0.5], ["Cm", "4g", 0, 0.3335, 0], ["Cm", "4h", 0, 0.167, 0.5], ["N", "4i", 0.2452, 0, 0.7535], ["N", "8j", 0.2461, 0.1637, 0.2471]], "relaxed_in": "r²SCAN", "starting_structure": "a guess, made by putting other elements into another crystal's structure, with its cell estimated from like compounds, by learned potentials and a fit to DFT's volumes"}, "ground_state": {"method": "r²SCAN", "program": "dft", "energy_above_hull_meV_per_atom": 0, "band_gap_eV": 0.0, "band_gap_with_spin_orbit_eV": 0.0, "magnetic_order": "antiferromagnetic"}, "run_times": {"this_property": ["HSE06 single point with band energies (24 atoms, 45 k-points, bands at 7 k-points, spin-polarised): 16 min on 32 vCPUs (Intel Xeon).", "PBEsol+U single point, 3 runs (24 atoms, 9 k-points, spin-polarised): 66 s to 2.4 min each on 4 vCPUs (Intel Xeon), summing to 5.3 min.", "PBEsol+U search for the lowest filling of the orbitals (24 atoms, 9 k-points, spin-polarised, light settings): 12 min on 4 vCPUs (Intel Xeon).", "HSE06 single point with band energies, with its SCF unconverged, 2 runs (24 atoms, 45 k-points, bands at 7 k-points, spin-polarised): 3.2 to 15 min each on 32 vCPUs.", "Together these used 19 vCPU-hours."]}}